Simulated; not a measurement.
{"formula": "BaAgAuTe2", "space_group": "Cmme", "property": "band gap", "method": {"name": "HSE06, without phonons or spin–orbit coupling, but for the values that name the coupling", "program": "dft", "known_error": "In our tests on 80 compounds of Cu or Ag, HSE06 missed the measured gap by 0.35 eV on average, and was usually too narrow."}, "notes": ["HSE06's band edges were sought on its k-mesh, at points where the ground state's bands lie at or near their edges, and where its own levels pointed to a narrower gap. So a place that symmetry doesn't fix is usually taken from those bands, and is only rough.", "The change that spin–orbit coupling makes to the gap is from HSE06 made self-consistent with it.", "Coordinates of k are in the reciprocal axes of the conventional cell."], "values": {"band_gap_eV": 1.12, "gap_type": "indirect", "valence_top_at": "zone-boundary point k = (0, 0, 0.5)", "conduction_bottom_at": "near k = (0.4, 1, 0.43)", "least_direct_gap_eV": 1.4, "least_direct_gap_at": "near k = (0.37, 1, 0.5)", "band_gap_with_spin_orbit_eV": 1.07, "least_direct_gap_with_spin_orbit_eV": 1.27}, "structure": {"cell": {"a": 6.243, "b": 15.348, "c": 6.204}, "sites": [["Ag", "4a", 0.25, 0, 0], ["Ba", "4g", 0, 0.25, 0.2598], ["Au", "4d", 0, 0, 0.5], ["Te", "8m", 0, 0.1314, 0.7621]], "relaxed_in": "r²SCAN+rVV10", "starting_structure": "a calculated one from the Alexandria database"}, "ground_state": {"method": "r²SCAN+rVV10", "program": "dft", "energy_above_hull_meV_per_atom": 93, "band_gap_eV": 0.76, "band_gap_with_spin_orbit_eV": 0.72, "magnetic_order": "none"}, "run_times": {"this_property": ["HSE06 single point with band energies, 2 runs (10 atoms): 14 s (3×3×3 k-mesh, bands at 3 k-points) and 37 s (75 k-points, bands at 9 k-points) on 16 vCPUs (AMD EPYC).", "HSE06 single point (10 atoms, 75 k-points): 21 s on 16 vCPUs (AMD EPYC).", "HSE06+SOC single point with band energies (10 atoms, 3×3×3 k-mesh, bands at 3 k-points): 99 s on 32 vCPUs (AMD EPYC).", "Together these used 72 vCPU-minutes."]}}